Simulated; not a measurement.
{"subject": "A step of wet etching: the Si–O bond of Si(CH₃)(OH)₂–OSiH₃, attacked in water by NH₂O⁻, with 3 further water molecules", "context": "The cluster is a free molecule that stands for one site of a low-k organosilicate, with no lattice to hold it. The etchant is met in alkalis with hydroxylamine. Clusters and etchants are crossed systematically, so this needn't be a workable etch, and one step's rate isn't a film's etch rate.", "cluster_smiles": "C[Si:1](O)(O)[O:2][SiH3]", "etchant_smiles": "[O-:3]N", "numbered_atoms": "1 is the centre, 2 leaves it, and 3 or an atom like it attacks. Protons on N, O, S and halogens are free to move, so the names are of the starting forms.", "total_charge": -1, "method": {"search": "A learned potential (OrbMol-v2), with a correction for the solvent that we fitted to DFT, searched at random for the complexes, intermediates and saddles, with protons passing directly or by way of the other molecules. It kept only paths on which the named etchant breaks the named bond, though a water may bind the centre too, and which leave the cluster's other bonds whole. So an attack by another of the molecules, on another bond or on a capping group may be faster. Most of that search ran on a quicker network that we taught to copy the potential, which then refined the lowest. All structures are closed shells, so no path by way of radicals, or of the solid's own electrons and holes, was searched.", "structures_and_vibrations": "B3LYP-D4 in PySCF, in a C-PCM continuum of water with SMD's radii (but at least 2 Å for metals), then converged the lowest candidates, followed each saddle downhill to both its ends by relaxations in short steps, and gave the vibrations, by differences of its forces. Its basis is def2-SVP on H to F, and def2-TZVP on heavier atoms without the main groups' f functions, with diffuse functions on N, chalcogens and halogens. Every structure, vibration and energy here is from DFT or beyond. ", "energies": "Final energies are single points by PySCF, in the def2-TZVPD basis with density fitting, in SMD's continuum of water at 25 °C, with SMD18's radii for Br and I and at least 2 Å for each metal. Elements past Kr have def2's scalar-relativistic core potentials, and there is no other relativity, no spin–orbit coupling and no counterpoise correction. The second continuum is C-PCM, with 1.2 times the van der Waals radii (1.32 Å for H, and at least 2.4 Å for metals) and no surface tensions. The values in a vacuum are on the same structures. There most ions with two or more negative charges don't bind their last electrons, which only the basis holds in. CCSD(T) is a composite estimate of its basis limit in a vacuum, with ωB97M-V's solvation energy added: Hartree–Fock in quadruple zeta, MP2's correlation extrapolated from triple and quadruple zeta (both by PySCF), and Psi4's DLPNO-CCSD(T) less its local MP2 in triple zeta, with its normal cut-offs, but for a tight one on pairs and looser ones on triples. The bases are jun-cc-pV(n+d)Z for H, B to F and Al to Cl, cc-pwCVnZ for the d block, and aug-cc-pwCVnZ less its highest diffuse shell for the heavier p block, with core potentials from Cu on. The d block's outer cores and the heavier p block's d shells are correlated, and other cores are frozen. On 14 small reactions of ours, the local approximation was 0.014 eV (0.6% of their mean size) from canonical CCSD(T) on average, and at most 0.04 eV (3%), and bound every complex a little too weakly.", "charges_and_bond_orders": "Charges, Wiberg's bond orders (both in intrinsic atomic orbitals) and frontier levels are ωB97M-V's in SMD. Atoms are numbered by their lines in that point's own structure, and angles are in degrees.", "free_energies": "A free energy adds to each method's energy the zero-point and thermal terms of a rigid rotor and harmonic oscillator, with Grimme's free-rotor entropy for soft modes, at 1 mol/L. Each state is the lowest arrangement that was found for it, with no symmetry number or entropy of conformers, so values are for one bond. Changes of conformer and of hydrogen bonds, the moves of protons away from an intermediate's centre or within the reactants' and products' complexes, and a metal's uptake of water are all taken to be fast.", "barriers_and_rates": "The barrier is the largest rise in free energy along the path, from the separate reactants, their complex, or any intermediate that is reached before that rise's top. B3LYP-D4, with estimated thermal terms, judges which minima off the path are so reached. But where such a minimum seemed deep enough to raise the barrier, and its way in lay within about 30 kJ/mol of that top, ωB97M-V at 25 °C settles it for all methods. Every method's barrier is along the path that is lowest by ωB97M-V, which needn't be its own lowest. Rates are Eyring's, with no tunnelling or recrossing. The continuum is that of pure water at 25 °C at every temperature, which is a rough stand-in for a hot or concentrated bath, and its own entropy is counted in the energy. Bringing molecules together costs a gas's entropy here, so a barrier from the separate reactants probably grows too fast with temperature, by roughly 15 kJ/mol in 100 K, and these rates give no reliable activation energy."}, "known_errors": "These calculations missed their check against measurements, in every method. On 31 measured rates of molecules in water, ωB97M-V's barriers are 13 kJ/mol (17%) off on average, which is over a hundredfold in rate. It orders 49 of 53 clearly different pairs of molecules' rates rightly, but its differences are about as far off as the measured ones are large. Against 19 etch rates of Si, Ge and their compounds, each taken as one site's barrier, it's 27 kJ/mol (30%) off, and orders only 16 of 21 clear pairs rightly, so it doesn't predict selectivities. Its 22 activation energies are 30 kJ/mol (51%) too low on average. No molecule tested an oxidation, fluoride's attack on Si, or any bond of Si or Ge but Si–O, and nothing tested HfO₂, ZrO₂, a low-k film or any III–V compound but AlN. For Si–O bonds, ωB97M-V's barriers are 13 kJ/mol (19%) too high on average for four methylsiloxanes with H₃O⁺ and OH⁻, but 30 (30%) too low against six etch rates of silica. In our own tests, three new searches in place of the one, with an earlier and less thorough way of following them up, moved 102 barriers by 4 kJ/mol (6%) on average, 13 of them by over 10, and by at most 26. Converging and vibrating the structures again in a triple-zeta basis on every atom moved 21 smaller cases' barriers by 1.2 kJ/mol (1.4%) on average, and by at most 4. The forces leave out the grid's response. Adding it, on a finer grid, moved 34 structures' free energies by 0.3 kJ/mol on average (0.4% of a typical barrier), and by at most 3.", "separate_reactants": {"about": "The zero of every level is the cluster alone at 1 mol/L, and the etchant together with its waters at 1 mol/L, each in the continuum. The etchant's waters are arranged as in a further search, for forms with fewer hydrogen bonds, whose softer vibrations lower the free energy. ", "cluster": {"centre": "Si2", "centre's_charge": 1.86, "centre's_neighbours": [{"atoms": "Si2–O5", "group": "O(Si), which leaves", "length_ang": 1.635, "bond_order": 0.72, "charge": -1.02, "hydrogen_bonds_accepted": 0}, {"atoms": "Si2–C1", "group": "CH₃", "length_ang": 1.839, "bond_order": 0.8, "charge": -0.94, "angle_from_the_leaving_atom": 112}, {"atoms": "Si2–O3", "group": "OH", "length_ang": 1.648, "bond_order": 0.75, "charge": -0.91, "hydrogen_bonds_accepted": 0, "angle_from_the_leaving_atom": 110}, {"atoms": "Si2–O4", "group": "OH", "length_ang": 1.653, "bond_order": 0.74, "charge": -0.92, "hydrogen_bonds_accepted": 0, "angle_from_the_leaving_atom": 104}], "highest_filled_eV": -10.98, "lowest_empty_eV": 0.73}, "etchant_with_its_waters": {"molecules": "H₂NO⁻ + 3 H₂O", "highest_filled_eV": -8.154, "imaginary_modes_counted_as_real_per_cm": ["20i"]}}, "mechanism": "associative: the centre takes a new group, and the bond breaks afterwards", "lowest_path_found": [{"point": "the reactants' complex", "molecules": "Si₂CH₇O₃⁻ + H₃NO + 3 H₂O", "free_energy_at_25_C_kJ_per_mol": {"ωB97M-V": -17.0, "PBE0-D3(BJ)": -21.2, "r²SCAN-D4": -21.9, "LC-ωPBE-D3(BJ)": -15.1, "ωB97M-V in C-PCM": -20.8}, "energy_without_thermal_terms_by_ωB97M-V_kJ_per_mol": -90.2, "centre": "Si2", "centre's_charge": 1.79, "centre's_neighbours": [{"atoms": "Si2–O5", "group": "O(Si), which leaves", "length_ang": 1.669, "bond_order": 0.66, "charge": -1.03, "hydrogen_bonds_accepted": 0}, {"atoms": "Si2–C1", "group": "CH₃", "length_ang": 1.856, "bond_order": 0.77, "charge": -0.94, "angle_from_the_leaving_atom": 106}, {"atoms": "Si2–O3", "group": "OH", "length_ang": 1.661, "bond_order": 0.73, "charge": -0.96, "hydrogen_bonds_accepted": 0, "angle_from_the_leaving_atom": 107}, {"atoms": "Si2–O4", "group": "O", "length_ang": 1.608, "bond_order": 0.89, "charge": -1.03, "hydrogen_bonds_accepted": 3, "angle_from_the_leaving_atom": 111}]}, {"point": "saddle 1", "what": "Between the two ends of its descents, Si2–O7 forms.", "unstable_mode_per_cm": "112i", "that_mode_mostly_changes": ["Si2–O7"], "free_energy_at_25_C_kJ_per_mol": {"ωB97M-V": 30.8, "PBE0-D3(BJ)": 35.2, "r²SCAN-D4": 27.2, "LC-ωPBE-D3(BJ)": 38.3, "ωB97M-V in C-PCM": 29.6}, "energy_without_thermal_terms_by_ωB97M-V_kJ_per_mol": -52.2, "centre": "Si2", "centre's_charge": 1.77, "centre's_neighbours": [{"atoms": "Si2–O5", "group": "O(Si), which leaves", "length_ang": 1.71, "bond_order": 0.6, "charge": -1.04, "hydrogen_bonds_accepted": 0}, {"atoms": "Si2–C1", "group": "CH₃", "length_ang": 1.864, "bond_order": 0.77, "charge": -0.92, "angle_from_the_leaving_atom": 99}, {"atoms": "Si2–O3", "group": "OH", "length_ang": 1.67, "bond_order": 0.73, "charge": -0.92, "hydrogen_bonds_accepted": 0, "angle_from_the_leaving_atom": 97}, {"atoms": "Si2–O4", "group": "OH", "length_ang": 1.672, "bond_order": 0.72, "charge": -0.91, "hydrogen_bonds_accepted": 1, "angle_from_the_leaving_atom": 95}, {"atoms": "Si2–O7", "group": "O(N)", "length_ang": 2.252, "bond_order": 0.25, "charge": -0.63, "hydrogen_bonds_accepted": 2, "angle_from_the_leaving_atom": 176}]}, {"point": "intermediate 1", "what": "an adduct", "molecules": "Si₂CH₁₀NO₄⁻ + 3 H₂O", "free_energy_at_25_C_kJ_per_mol": {"ωB97M-V": 18.0, "PBE0-D3(BJ)": 26.2, "r²SCAN-D4": 19.4, "LC-ωPBE-D3(BJ)": 26.4, "ωB97M-V in C-PCM": 17.9}, "energy_without_thermal_terms_by_ωB97M-V_kJ_per_mol": -66.2, "centre": "Si2", "centre's_charge": 1.77, "centre's_neighbours": [{"atoms": "Si2–O5", "group": "O(Si), which leaves", "length_ang": 1.772, "bond_order": 0.54, "charge": -1.05, "hydrogen_bonds_accepted": 0}, {"atoms": "Si2–C1", "group": "CH₃", "length_ang": 1.88, "bond_order": 0.74, "charge": -0.93, "angle_from_the_leaving_atom": 96}, {"atoms": "Si2–O3", "group": "OH", "length_ang": 1.705, "bond_order": 0.66, "charge": -0.88, "hydrogen_bonds_accepted": 1, "angle_from_the_leaving_atom": 89}, {"atoms": "Si2–O4", "group": "OH", "length_ang": 1.685, "bond_order": 0.71, "charge": -0.93, "hydrogen_bonds_accepted": 0, "angle_from_the_leaving_atom": 92}, {"atoms": "Si2–O7", "group": "O(N)", "length_ang": 1.899, "bond_order": 0.43, "charge": -0.6, "hydrogen_bonds_accepted": 2, "angle_from_the_leaving_atom": 170}]}, {"point": "saddle 2", "what": "Between the two ends of its descents, Si2–O5 breaks.", "unstable_mode_per_cm": "164i", "that_mode_mostly_changes": ["Si2–O5"], "free_energy_at_25_C_kJ_per_mol": {"ωB97M-V": 39.0, "PBE0-D3(BJ)": 44.2, "r²SCAN-D4": 39.0, "LC-ωPBE-D3(BJ)": 48.2, "ωB97M-V in C-PCM": 37.3}, "energy_without_thermal_terms_by_ωB97M-V_kJ_per_mol": -43.9, "centre": "Si2", "centre's_charge": 1.78, "centre's_neighbours": [{"atoms": "Si2–O5", "group": "O(Si), which leaves", "length_ang": 2.331, "bond_order": 0.2, "charge": -1.06, "hydrogen_bonds_accepted": 1}, {"atoms": "Si2–C1", "group": "CH₃", "length_ang": 1.857, "bond_order": 0.8, "charge": -0.92, "angle_from_the_leaving_atom": 87}, {"atoms": "Si2–O3", "group": "OH", "length_ang": 1.675, "bond_order": 0.7, "charge": -0.9, "hydrogen_bonds_accepted": 1, "angle_from_the_leaving_atom": 78}, {"atoms": "Si2–O4", "group": "OH", "length_ang": 1.662, "bond_order": 0.73, "charge": -0.92, "hydrogen_bonds_accepted": 0, "angle_from_the_leaving_atom": 79}, {"atoms": "Si2–O7", "group": "O(N)", "length_ang": 1.709, "bond_order": 0.63, "charge": -0.67, "hydrogen_bonds_accepted": 0, "angle_from_the_leaving_atom": 174}], "other_imaginary_modes_counted_as_real_per_cm": ["11i"]}, {"point": "the products' complex", "molecules": "SiCH₇NO₃ + SiH₃O⁻ + 3 H₂O", "free_energy_at_25_C_kJ_per_mol": {"ωB97M-V": -0.3, "PBE0-D3(BJ)": -5.6, "r²SCAN-D4": -10.8, "LC-ωPBE-D3(BJ)": 5.6, "ωB97M-V in C-PCM": -7.6}, "energy_without_thermal_terms_by_ωB97M-V_kJ_per_mol": -80.9, "centre": "Si2", "centre's_charge": 1.82, "centre's_neighbours": [{"atoms": "Si2–O5", "group": "O(Si), which leaves", "length_ang": 3.715, "bond_order": 0, "charge": -1.03, "hydrogen_bonds_accepted": 3}, {"atoms": "Si2–C1", "group": "CH₃", "length_ang": 1.846, "bond_order": 0.8, "charge": -0.94}, {"atoms": "Si2–O3", "group": "OH", "length_ang": 1.64, "bond_order": 0.78, "charge": -0.95, "hydrogen_bonds_accepted": 0}, {"atoms": "Si2–O4", "group": "OH", "length_ang": 1.63, "bond_order": 0.8, "charge": -0.96, "hydrogen_bonds_accepted": 0}, {"atoms": "Si2–O7", "group": "O(N)", "length_ang": 1.683, "bond_order": 0.66, "charge": -0.67, "hydrogen_bonds_accepted": 0}]}], "barrier": {"at_25_C_kJ_per_mol": {"ωB97M-V": 56.0, "PBE0-D3(BJ)": 65.4, "r²SCAN-D4": 60.9, "LC-ωPBE-D3(BJ)": 63.4, "ωB97M-V in C-PCM": 58.0}, "range_over_the_methods_kJ_per_mol": 9.4, "that_range_as_percent_of_ωB97M-V's_barrier": 17, "by_ωB97M-V_it_runs": "from the reactants' complex to saddle 2", "its_parts_by_ωB97M-V_kJ_per_mol": {"energy_in_a_vacuum": 29.4, "the_continuum": 16.9, "zero_point_energy": 2.7, "thermal_enthalpy": -3.9, "minus_T_times_entropy": 10.8}, "the_same_rise_by_the_structures'_B3LYP-D4_kJ_per_mol": 75.6}, "rates": [{"celsius": 25, "barrier_by_ωB97M-V_kJ_per_mol": 56.0, "log10_of_the_rate_per_second_with_1_mol_per_L_of_etchant": {"ωB97M-V": 3.0, "PBE0-D3(BJ)": 1.3, "r²SCAN-D4": 2.1, "LC-ωPBE-D3(BJ)": 1.7, "ωB97M-V in C-PCM": 2.6}, "log10_of_the_dilute_rate_constant_from_the_separate_reactants_by_ωB97M-V_L_per_mol_s": 6.0}, {"celsius": 80, "barrier_by_ωB97M-V_kJ_per_mol": 57.4, "log10_of_the_rate_per_second_with_1_mol_per_L_of_etchant": {"ωB97M-V": 4.4, "PBE0-D3(BJ)": 3.0, "r²SCAN-D4": 3.7, "LC-ωPBE-D3(BJ)": 3.3, "ωB97M-V in C-PCM": 4.1}}], "net_reaction": {"about": "That bond's reaction with the neutral reagent, between separate molecules in the continuum with no explicit water, each at 1 mol/L but for water, which is pure. Against eight measured equilibria, ωB97M-V's net reactions are 28 kJ/mol (109%) too favourable for the four in which HF replaces a borate's OH, and 6 (47%) off on average for the rest.", "smiles": "C[Si](O)(O)O[SiH3] + NO >> C[Si](O)(O)ON + O[SiH3]", "free_energy_at_25_C_kJ_per_mol": {"ωB97M-V": 18.1, "PBE0-D3(BJ)": 20.0, "r²SCAN-D4": 17.5, "LC-ωPBE-D3(BJ)": 21.3, "CCSD(T)": 19.3, "ωB97M-V in C-PCM": 21.9}, "energy_without_thermal_terms_by_ωB97M-V_kJ_per_mol": 21.9}, "starts_in_the_search": 9308, "series": ["Si–OSiH₃, with OH or CH₃ on the centre, in which what changes is the number of CH₃ groups on the centre", "Si(OH)₂R–OSiH₃, in which what changes is the group R on the centre", "Si(CH₃)(OH)₂–OSiH₃ with each etchant"], "structures_ang": {"the separate cluster": ["C -0.397 -0.706 -1.971", "Si 0.187 -0.639 -0.228", "O 1.637 -1.423 -0.179", "O -0.876 -1.294 0.856", "O 0.368 0.902 0.288", "Si 0.000 2.008 1.450", "H -0.552 -1.749 -2.290", "H -1.351 -0.166 -2.078", "H 0.341 -0.245 -2.646", "H 2.095 -1.509 0.671", "H -1.137 -2.221 0.750", "H 0.542 1.575 2.761", "H 0.614 3.298 1.059", "H -1.471 2.168 1.558"], "the reactants' complex": ["C 0.909 -2.116 -1.664", "Si 0.206 -0.471 -1.169", "O 1.345 0.707 -1.442", "O -0.305 -0.403 0.353", "O -1.053 -0.178 -2.225", "Si -2.148 0.980 -2.607", "O 0.493 1.648 1.709", "N 1.440 2.264 0.835", "O 0.550 -2.206 2.075", "O 1.653 -0.112 3.585", "O -2.906 -0.234 0.840", "H 0.148 -2.909 -1.578", "H 1.270 -2.101 -2.705", "H 1.757 -2.386 -1.013", "H 1.456 1.341 -0.674", "H 0.144 0.848 1.183", "H -3.499 0.375 -2.685", "H -2.160 2.067 -1.594", "H -1.814 1.569 -3.930", "H 1.150 3.243 0.747", "H 2.332 2.276 1.340", "H 0.223 -1.554 1.380", "H 1.200 -2.757 1.614", "H 1.335 -0.923 3.128", "H 1.304 0.605 3.013", "H -1.925 -0.287 0.642", "H -3.106 0.713 0.842"], "saddle 1": ["C 0.516 0.475 -1.774", "Si 0.511 -0.738 -0.360", "O -0.383 -2.132 -0.583", "O 0.806 -0.295 1.225", "O 2.045 -1.446 -0.621", "Si 3.248 -1.965 0.349", "O -1.458 0.247 0.113", "N -1.740 0.114 1.509", "O 1.302 2.511 1.339", "O -3.163 -1.281 -1.096", "O -1.108 2.851 -0.088", "H 1.025 1.405 -1.475", "H -0.495 0.739 -2.115", "H 1.075 0.050 -2.623", "H -1.342 -1.999 -0.696", "H -0.068 -0.114 1.686", "H 2.769 -2.918 1.387", "H 3.938 -0.842 1.040", "H 4.252 -2.669 -0.492", "H -2.247 0.956 1.802", "H -2.396 -0.665 1.626", "H 1.277 1.531 1.344", "H 0.474 2.745 0.861", "H -3.171 -1.086 -2.044", "H -2.574 -0.568 -0.684", "H -1.270 1.855 -0.067", "H -1.823 3.237 0.438"], "intermediate 1": ["C 1.385 0.710 -1.068", "Si 0.681 -0.295 0.357", "O -0.450 -1.519 -0.002", "O 1.071 0.213 1.916", "O 1.960 -1.522 0.385", "Si 3.407 -1.577 1.122", "O -0.879 0.785 0.427", "N -0.716 2.006 1.153", "O -3.315 -0.262 1.027", "O -2.636 -1.414 -1.688", "O -2.031 1.345 -1.919", "H 2.477 0.604 -1.154", "H 1.144 1.781 -0.985", "H 0.944 0.354 -2.016", "H 0.005 -2.366 -0.112", "H 0.552 1.028 2.104", "H 4.154 -0.291 1.017", "H 4.236 -2.631 0.476", "H 3.308 -1.919 2.569", "H -0.475 2.733 0.469", "H -1.648 2.248 1.500", "H -2.401 0.090 0.875", "H -3.476 -0.768 0.212", "H -2.564 -0.474 -1.955", "H -1.852 -1.519 -1.098", "H -1.320 1.511 -2.556", "H -1.561 1.149 -1.058"], "saddle 2": ["C -0.615 -2.509 0.741", "Si -0.001 -1.003 -0.157", "O -1.130 -0.023 -0.911", "O 1.391 -0.269 0.381", "O -0.831 0.257 1.619", "Si -1.507 -0.144 3.021", "O 0.620 -1.778 -1.547", "N 1.173 -0.950 -2.579", "O -0.116 2.479 -1.792", "O 2.455 1.472 -2.165", "O -0.279 2.834 1.064", "H -1.705 -2.461 0.883", "H -0.383 -3.425 0.176", "H -0.148 -2.591 1.734", "H -1.612 0.438 -0.200", "H 1.171 0.262 1.165", "H -0.634 -1.006 3.880", "H -1.832 1.062 3.847", "H -2.793 -0.897 2.871", "H 1.832 -1.564 -3.066", "H 0.411 -0.789 -3.248", "H 0.832 2.260 -1.948", "H -0.519 1.599 -1.631", "H 2.024 0.569 -2.238", "H 2.881 1.470 -1.294", "H -0.492 1.890 1.304", "H -0.195 2.814 0.088"], "the products' complex": ["C -1.135 -2.858 -1.744", "Si -0.313 -1.256 -1.337", "O -1.322 -0.008 -1.676", "O 0.236 -1.180 0.195", "O -0.590 0.559 1.892", "Si -1.635 0.200 3.067", "O 1.012 -1.240 -2.375", "N 1.880 -0.095 -2.300", "O 1.716 2.214 -0.649", "O -1.029 2.177 -0.160", "O 1.851 1.523 2.052", "H -2.021 -2.999 -1.105", "H -1.462 -2.883 -2.795", "H -0.452 -3.706 -1.574", "H -1.246 0.838 -1.150", "H -0.123 -0.499 0.866", "H -2.852 1.068 3.037", "H -2.125 -1.212 2.981", "H -1.044 0.356 4.433", "H 2.811 -0.487 -2.126", "H 1.912 0.268 -3.258", "H 1.726 1.371 -1.170", "H 1.873 1.942 0.286", "H -0.942 1.636 0.678", "H -0.089 2.357 -0.396", "H 2.439 0.783 2.263", "H 0.923 1.133 2.065"]}, "run_times": ["search by a learned potential (OrbMol-v2) plus a model of solvation (27 atoms): 743 s on 32 vCPUs (AMD EPYC).", "convergence of saddles, with the descents to their ends, by B3LYP-D4 in C-PCM water, in PySCF, 2 runs (27 atoms): 658 to 834 s each on 8 vCPUs (AMD EPYC, Intel Xeon).", "relaxation of the lowest candidates by B3LYP-D4 in C-PCM water, in PySCF, 3 runs (27 atoms): 441 to 593 s each on 8 vCPUs (AMD EPYC).", "vibrations by B3LYP-D4 in C-PCM water, in PySCF, 5 runs (27 atoms): 796 to 1,203 s each on 16 vCPUs (AMD EPYC, Intel Xeon).", "search by a learned potential (OrbMol-v2) plus a model of solvation, 3 runs (13 to 14 atoms): 61 to 217 s each on 16 vCPUs (AMD EPYC, Intel Xeon).", "relaxation of the lowest candidates by B3LYP-D4 in C-PCM water, in PySCF, 5 runs (5 to 14 atoms): 17 to 193 s each on 4 vCPUs (AMD EPYC).", "vibrations by B3LYP-D4 in C-PCM water, in PySCF, 5 runs (5 to 14 atoms): 15 to 393 s each on 4 vCPUs (AMD EPYC, Intel Xeon).", "search by a learned potential (OrbMol-v2) plus a model of solvation, 2 runs (5 to 6 atoms): 18 to 72 s each on 4 vCPUs (AMD EPYC).", "def2-TZVPD single points in PySCF, in four functionals in SMD water, and in ωB97M-V also in C-PCM and a vacuum, 10 runs (5 to 27 atoms): 28 to 1,273 s each on 4 vCPUs (AMD EPYC, Intel Xeon)."]}